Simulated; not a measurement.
{"subject": "Diffusion of one W adatom on W(110) with Sn in a quarter of its top layer", "series": ["Adatoms on W(110) with Sn in a quarter of its top layer, in which the adatom changes", "W adatoms on W(110), with a solute in a quarter of its top layer, in which the solute changes"], "substrate": "The cell has Sn₄W₆₀ and one adatom, in 10.95 × 10.95 Å at 109°, and is 22.2 Å high. It was cut from the bcc crystal (a = 3.162 Å in r²SCAN+rVV10), with close-packed rows along x, and its lowest 32 atoms are held. The added element's arrangement is a chosen model, p(2×2), and wasn't compared with others, such as mixed, clustered or misfitted ones. The clean slab was relaxed in each semilocal method, also from one random shake, which found nothing lower by over 0.02 eV. No other reconstruction was tried, whatever the real face does.", "method": {"r²SCAN+rVV10": "Plane-wave PAW in the DFT code, with a cutoff of 450 eV (the middle of a smooth one), 3 × 3 k-points centred on Γ, Gaussian smearing of 0.15 eV extrapolated to zero, and a dipole correction. Spin is collinear, with a free moment. Each site and saddle is converged to 0.03 eV/Å on DFT's own forces, and each saddle's DFT curvature along its path is negative or nearly zero, unless a doubt says otherwise. Forces had an SCF tolerance of 1e-6 eV an atom, which is looser than the default. Each energy had the default, and the program's search for lower electronic states.", "PBEsol": "Converged in the same way at its own lattice constant (-0.2%), with a cutoff of 420 eV. Its points began at r²SCAN+rVV10's, and it had no search of its own for other sites or paths.", "RPBE": "Converged in the same way at its own lattice constant (+1.1%), with a cutoff of 420 eV. Its points began at r²SCAN+rVV10's, and it had no search of its own for other sites or paths.", "search": "The learned potential PET-MAD-S v1.6.0 and then PET-OMAD-S v1.0.0, corrected to this case's 32 r²SCAN+rVV10 points, proposed the structures. From 14 unlike places it found 2 sites and traced 4 paths between sites, and 2 exchanges with one surface atom, of which DFT followed the lowest if it came within about 0.6 eV of the hops. Every energy here is DFT's, but which sites a saddle joins, and the stability of each point in other directions, rest on that corrected potential.", "left_out": "The energies have no zero-point or thermal part, and no spin–orbit coupling. The cell is neutral, and the surface has no defects but those named."}, "known_errors": ["No measurement on a strained, capped, alloyed or partly covered metal was compared. Against 87 measured barriers on flat faces, mostly of metals, r²SCAN+rVV10's median error is 26% (0.08 eV), more often too high than too low, which misses our mark of 20%. Between cases that share an adatom or a substrate and differ by over 0.1 eV, it has the right order in 169 of 186 pairs, with a mean error of 47% of the mean difference. The measurements have errors too, and those of different laboratories sometimes differ severalfold. On the 67 that all three have, the median errors are 25% in r²SCAN+rVV10, 26% in PBEsol and 19% in RPBE.", "Against 26 measured adsorption energies of metal atoms, nearly all on metals, r²SCAN+rVV10's median error is 26% (0.53 eV; always guessing the measured median gives 15%), and it binds too strongly in 21. That misses our mark of 10%.", "A harder search from other starts, begun on another potential, was made for 24 random cases of this sort. It changed none of 31 barriers by over 0.03 eV, and 2 more had a value in only one of the searches. Rearranged structures are only met by chance, and it met one over 0.1 eV below the usual search's lowest in 1 of those cases. In one its lowest site was 1.6 eV (20%) higher.", "In 15 random cases on flat metals, two more layers with a finer k-mesh and more vacuum changed barriers by a mean of 0.01 eV (2% of their mean size) and at most 0.03 eV, and adsorption energies by a mean of 0.04 eV (1% or less of their mean size) and at most 0.14 eV. In 1 case the larger cell gave no barrier. In one more the two cells' lowest sites were unlike structures, 2.8 eV apart.", "In 11 random cases on flat metals, a wider cell changed barriers by a mean of 0.01 eV (3% of their mean size) and at most 0.07 eV, and adsorption energies by a mean of 0.04 eV (1% of their mean size) and at most 0.11 eV. In one more the two cells' lowest sites were unlike structures, 1.1 eV apart."], "meanings": "An adsorption energy is from the clean slab and the free atom, and is negative where the atom binds. A barrier for hopping is the highest saddle on the lowest route that was found from the adatom's lowest site to a copy of it, less that site's energy. A structure counts as rearranged, and not as a site, if an atom of the slab has left its place, or if the adatom lies over 2 Å below where it would touch the slab from above (by covalent radii). In an exchange the adatom takes a surface atom's place, and that atom becomes the adatom. Its barrier also counts from the lowest site.", "energies_eV": {"barrier for hopping, in the easiest direction": {"r²SCAN+rVV10": 2.331, "PBEsol": 2.288, "RPBE": 2.168}, "barrier for exchange with a surface atom": {"r²SCAN+rVV10": 2.019, "PBEsol": 2.096, "RPBE": 1.816}, "adsorption energy": {"r²SCAN+rVV10": -5.858, "PBEsol": -6.694, "RPBE": -5.482}, "energy after an exchange, from the adatom's lowest site": {"r²SCAN+rVV10": -2.58}}, "agreement_between_methods": ["The barrier for hopping spans 0.163 eV among these 3 methods, or 7% of their mean size.", "The adsorption energy spans 1.212 eV among these 3 methods, or 20% of their mean size.", "Of the easiest hop and exchange, exchange is lower in r²SCAN+rVV10, PBEsol and RPBE.", "They agree on the sign of each energy that more than one of them gives."], "rates_per_second": {"about": "At 25, 100, 250 and 400 °C, for crossing one copy of that saddle from the site that its barrier counts from, by transition-state theory with no tunnelling or recrossing. Every method takes r²SCAN+rVV10's prefactors, which treat the adatom alone, on a held slab, as a quantum harmonic oscillator. The prefactors haven't been checked against measurements, and an error of 0.1 eV in a barrier changes a rate 49-fold at 25 °C and 5.6-fold at 400 °C.", "hopping, in the easiest direction": {"prefactor": "2.2e12, 2.2e12, 2.2e12, 2.2e12 (from vibrations of 2.5, 3.1 and 5.7 THz at the site, and 3.8 and 5.2 THz across the saddle)", "r²SCAN+rVV10": "8.8e-28, 7.3e-20, 7.8e-11, 7.8e-6", "PBEsol": "4.7e-27, 2.8e-19, 2.0e-10, 1.6e-5", "RPBE": "5.0e-25, 1.2e-17, 2.9e-9, 1.3e-4", "fastest_over_slowest": "5.7e2, 1.6e2, 37, 17"}, "exchange with a surface atom": {"prefactor": "2.2e12, 2.2e12, 2.2e12, 2.2e12 (assumed to be that for hopping in the easiest direction, so these rates may be tenfold off or more)", "r²SCAN+rVV10": "1.7e-22, 1.2e-15, 7.9e-8, 1.7e-3", "PBEsol": "8.3e-24, 1.1e-16, 1.4e-8, 4.5e-4", "RPBE": "4.5e-19, 6.6e-13, 7.1e-6, 5.6e-2", "fastest_over_slowest": "5.4e4, 6.0e3, 5.0e2, 1.2e2"}}, "routes_in_r²SCAN+rVV10": {"barrier for hopping, in the easiest direction": "Routes of this height span the whole plane. On the corrected potential one of them has 2 moves, of 2.2 and 3.3 Å, and advances by (5.5, 0.0) Å.", "barrier for exchange with a surface atom": "On the corrected potential the Sn atom that is pushed out ends 4.9 Å from where the adatom was."}, "sites_and_saddles_in_r²SCAN+rVV10": {"lowest site": {"place": "0.3 Å from a threefold site", "nearest_neighbours_A": "2 W at 2.47, 1 W at 2.60", "height_over_the_clean_slab's_outermost_atom_A": 1.24, "most_displaced_atom_of_the_slab": "Sn, by 0.19 Å", "adatom's_Bader_charge_e": -0.19, "adatom's_Hirshfeld_moment_muB": 0.0, "change_in_the_work_function_eV": -0.49, "atoms_around_the_adatom_A": "W 0.00 0.00 0.00; W 1.28 1.05 -1.83; W -0.56 -1.56 -1.83; W -1.51 1.07 -1.82; Sn 2.20 -1.55 -1.04; Sn -3.34 -1.61 -1.27; Sn 0.41 3.68 -1.27; W 0.40 -0.28 -4.01"}, "saddle of the hop": {"energy_over_the_lowest_site_eV": 2.331, "nearest_neighbours_A": "1 W at 2.27", "height_over_the_clean_slab's_outermost_atom_A": 1.35, "most_displaced_atom_of_the_slab": "Sn, by 0.92 Å, with its neighbours 1 W at 2.58, 1 W at 2.62, 2 W at 2.90, 1 W at 3.04 Å", "adatom's_Bader_charge_e": -0.02, "adatom's_Hirshfeld_moment_muB": 0.89, "cell's_moment_muB": 0.76, "change_in_the_work_function_eV": -0.33, "adatom's_rough_share_of_the_motion_along_the_path": 0.89, "atoms_around_the_adatom_A": "W 0.00 0.00 0.00; W 0.92 0.00 -2.08; Sn -2.45 -0.35 -0.73; W -0.02 2.49 -1.92; W -0.93 -2.52 -1.91; W 1.79 -2.60 -1.96; Sn 3.57 -0.03 -1.26; W -2.74 2.41 -1.96"}, "saddle of the exchange": {"energy_over_the_lowest_site_eV": 2.019, "nearest_neighbours_A": "2 W at 2.45", "height_over_the_clean_slab's_outermost_atom_A": 1.13, "most_displaced_atom_of_the_slab": "Sn, by 1.99 Å, with its neighbours 1 W at 2.73, 1 W at 2.74, 1 W at 2.80 Å", "adatom's_Bader_charge_e": 0.03, "adatom's_Hirshfeld_moment_muB": 1.03, "cell's_moment_muB": 1.03, "change_in_the_work_function_eV": -0.02, "adatom's_rough_share_of_the_motion_along_the_path": 0.53, "atoms_around_the_adatom_A": "W 0.00 0.00 0.00; W -0.27 -1.70 -1.74; W 1.51 0.82 -1.74; Sn -2.27 1.61 0.28; W 2.47 -1.75 -1.72; W 0.69 3.38 -1.76; W -2.95 -1.77 -1.76; W 0.65 -0.46 -3.94"}, "end of the exchange": {"energy_over_the_lowest_site_eV": -2.58, "nearest_neighbours_A": "2 W at 2.68, 2 W at 2.72, 2 W at 2.74, 1 Sn at 3.05, 1 W at 3.11, 1 W at 3.14, 2 W at 3.19", "height_over_the_clean_slab's_outermost_atom_A": -0.56, "most_displaced_atom_of_the_slab": "Sn, by 2.72 Å, with its neighbours 2 W at 2.75, 1 W at 3.05, 1 W at 3.12 Å", "place": "in the place of the atom that it pushed out", "adatom's_Bader_charge_e": 0.06, "adatom's_Hirshfeld_moment_muB": 0.0, "change_in_the_work_function_eV": 0.17, "atoms_around_the_adatom_A": "W 0.00 0.00 0.00; W 0.89 -2.53 -0.07; W 2.68 0.01 -0.07; W -0.89 -1.31 -2.21; W 0.94 1.28 -2.21; W -2.74 -0.12 -0.05; W -0.80 2.62 -0.05; Sn -1.78 1.26 2.14; W -1.78 1.26 -2.21; W 1.83 -1.29 -2.21; W -1.81 -2.62 -0.07; W 1.87 2.59 -0.07"}, "other site 1": {"energy_over_the_lowest_site_eV": 0.63, "nearest_neighbours_A": "1 W at 2.43, 2 W at 2.58, 1 Sn at 2.66", "height_over_the_clean_slab's_outermost_atom_A": 1.19, "most_displaced_atom_of_the_slab": "Sn, by 0.90 Å", "adatom's_Bader_charge_e": -0.2, "adatom's_Hirshfeld_moment_muB": 0.0, "change_in_the_work_function_eV": -0.37, "atoms_around_the_adatom_A": "W 0.00 0.00 0.00; W -0.89 -1.26 -1.87; W 1.86 -0.65 -1.68; W -1.23 1.54 -1.68; Sn 1.49 2.11 -0.64; W 0.16 0.23 -3.98; W -3.57 -1.14 -1.82; W 0.11 -3.74 -1.82"}}, "clean_surface": {"work_function_eV": {"r²SCAN+rVV10": 4.54, "PBEsol": 4.51, "RPBE": 4.25}}, "free_atom": {"moment_muB": {"r²SCAN+rVV10": 6.0, "PBEsol": 6.0, "RPBE": 6.0}, "note": "Each is that method's lowest state, while the real atom has 4 unpaired electrons (by ASE's table)."}, "run_times": ["r²SCAN+rVV10 relaxation of a bulk metal in the DFT code (1 atoms): 9 s on 8 vCPUs (AMD EPYC).", "r²SCAN+rVV10 relaxation of a clean slab (64 atoms): 370 s on 16 vCPUs (AMD EPYC).", "search for sites and paths on the learned potential PET-MAD-S v1.6.0 (65 atoms): 272 s on 8 vCPUs (Intel Xeon).", "r²SCAN+rVV10 single points that steer the search in the DFT code, 8 runs (65 atoms): 189 to 670 s each on 16 vCPUs (AMD EPYC, Intel Xeon, Intel Xeon 6975P-C, Intel Xeon Platinum 8488C).", "search for sites and paths on the learned potential PET-OMAD-S v1.0.0, corrected to the DFT points so far, 4 runs (65 atoms): 152 to 334 s each on 8 vCPUs (AMD EPYC, Intel Xeon).", "r²SCAN+rVV10 points that settle a minimum, and its search for lower states, in the DFT code, 3 runs (65 atoms): 599 to 879 s each on 16 vCPUs (AMD EPYC, Intel Xeon, Intel Xeon 6975P-C).", "r²SCAN+rVV10 points that settle a saddle, and its search for lower states, in the DFT code, 3 runs (65 atoms): 522 to 1,082 s each on 16 vCPUs (AMD EPYC, Intel Xeon).", "r²SCAN+rVV10 single point of a clean slab, with the search for lower states, in the DFT code (64 atoms): 754 s on 16 vCPUs (AMD EPYC).", "r²SCAN+rVV10 states of a free atom in the DFT code (1 atoms): 31 s on 8 vCPUs (AMD EPYC).", "r²SCAN+rVV10 single points for the adatom's vibrations in the DFT code, 2 runs (65 atoms): 258 to 1,069 s each on 16 vCPUs (AMD EPYC, AMD EPYC 9755).", "PBEsol relaxation of a bulk metal in the DFT code (1 atoms): 8 s on 8 vCPUs (AMD EPYC).", "PBEsol relaxation of a clean slab, 2 runs (64 atoms): 31 to 186 s each on 16 vCPUs (AMD EPYC, Intel Xeon).", "PBEsol single point of a clean slab, with the search for lower states, in the DFT code (64 atoms): 364 s on 16 vCPUs (Intel Xeon).", "PBEsol states of a free atom in the DFT code (1 atoms): 13 s on 8 vCPUs (AMD EPYC).", "PBEsol points that settle a minimum, and its search for lower states, in the DFT code (65 atoms): 772 s on 16 vCPUs (Intel Xeon).", "PBEsol points that settle a saddle, and its search for lower states, in the DFT code, 2 runs (65 atoms): 526 to 1,790 s each on 16 vCPUs (Intel Xeon, Intel Xeon 6975P-C).", "RPBE relaxation of a bulk metal in the DFT code (1 atoms): 7 s on 8 vCPUs (AMD EPYC).", "RPBE relaxation of a clean slab, 2 runs (64 atoms): 29 to 576 s each on 16 vCPUs (Intel Xeon).", "RPBE single point of a clean slab, with the search for lower states, in the DFT code (64 atoms): 272 s on 16 vCPUs (Intel Xeon).", "RPBE states of a free atom in the DFT code (1 atoms): 13 s on 8 vCPUs (AMD EPYC).", "RPBE points that settle a minimum, and its search for lower states, in the DFT code (65 atoms): 270 s on 16 vCPUs (AMD EPYC).", "RPBE points that settle a saddle, and its search for lower states, in the DFT code, 2 runs (65 atoms): 1,032 to 1,056 s each on 16 vCPUs (Intel Xeon)."]}